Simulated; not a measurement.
{"formula": "YScO3", "space_group": "R-3", "property": "Seebeck coefficient against doping and temperature", "of": {"carriers": "holes"}, "method": {"name": "Boltzmann equation at a constant relaxation time, on r²SCAN's bands with spin–orbit coupling", "program": "The DFT code and BoltzTraP2 26.3.1", "known_error": "In our only tests with gaps over 1 eV in r²SCAN, on three oxides and TiCoSb, whose gaps reach 2.2 eV, it fell short of all 14 measured coefficients, typically by a third."}, "notes": ["BoltzTraP2 interpolated the bands from 321 k-points that symmetry leaves distinct, and misses further points near the edges by about 2 meV.", "Each mass is that of one parabolic band with as many holes and the same conductivity or Seebeck coefficient.", "The values without an axis are for grains of all orientations side by side.", "While one sign of carrier conducts, the coefficient depends on how the relaxation time changes with energy, and not on its length. The second set of values has scattering in proportion to the density of states, which in doped crystals missed measurements by more, nearly always falling short, and sometimes had the wrong sign.", "Doping only moves the Fermi level in the static crystal's bands, which is crude at 10²¹ per cm³. Phonon drag and polarons are left out, and whether the crystal can be so doped or so heated isn't calculated.", "The remaining notes are on the crystal's structure and ground state.", "The gap in r²SCAN is typically 20 to 30% too narrow, by our tests."], "caution": "Some of these results are doubtful; see the notes after them.", "values": {"net_doping_per_cm3": [1e+18, 1e+19, 1e+20, 1e+21], "seebeck_coefficient_microvolt_per_K": {"300 K": [817, 618, 420, 223], "600 K": [871, 672, 474, 276], "900 K": [903, 705, 506, 308]}, "seebeck_coefficient_with_scattering_by_density_of_states_microvolt_per_K": {"300 K": [776, 578, 380, 191], "600 K": [852, 653, 455, 258], "900 K": [894, 696, 497, 300]}, "seebeck_coefficient_by_axis_microvolt_per_K": {"a": {"300 K": [811, 612, 414, 217], "600 K": [866, 668, 470, 271], "900 K": [899, 701, 503, 304]}, "c": {"300 K": [838, 640, 442, 242], "600 K": [884, 686, 488, 288], "900 K": [914, 716, 517, 319]}}, "conductivity_over_relaxation_time_1e18_per_ohm_m_s": {"300 K": [0.0085, 0.085, 0.85, 8.2], "600 K": [0.006, 0.06, 0.6, 5.8], "900 K": [0.0047, 0.047, 0.46, 4.5]}, "conductivity_over_relaxation_time_by_axis_1e18_per_ohm_m_s": {"a": {"300 K": [0.01, 0.1, 1.0, 9.5], "600 K": [0.0068, 0.068, 0.68, 6.5], "900 K": [0.0052, 0.052, 0.51, 5.0]}, "c": {"300 K": [0.0055, 0.055, 0.55, 5.5], "600 K": [0.0045, 0.045, 0.45, 4.4], "900 K": [0.0037, 0.037, 0.36, 3.6]}}, "fermi_level_below_the_valence_band_top_eV": {"300 K": [-0.19, -0.13, -0.07, 0.0], "600 K": [-0.43, -0.31, -0.19, -0.07], "900 K": [-0.69, -0.51, -0.33, -0.15]}, "conductivity_mass_in_electron_masses": {"300 K": [3.3, 3.3, 3.3, 3.5], "600 K": [4.7, 4.7, 4.7, 4.9], "900 K": [6.1, 6.1, 6.1, 6.2]}, "seebeck_mass_in_electron_masses": {"300 K": [12, 12, 12, 12], "600 K": [9.3, 9.3, 9.3, 9.0], "900 K": [7.9, 8.0, 7.9, 7.8]}, "highest_power_factor_over_relaxation_time_1e10_W_per_m_K2_s": {"300 K": 41, "600 K": 44, "900 K": 43}, "doping_at_that_power_factor_per_cm3": {"300 K": 1e+21, "600 K": 1e+21, "900 K": 1e+21}, "seebeck_coefficient_at_that_power_factor_microvolt_per_K": {"300 K": 223, "600 K": 276, "900 K": 308}, "gap_of_these_bands_eV": 5.0}, "structure": {"cell": {"a": 5.542, "c": 14.709}, "sites": [["Y", "6c", 0, 0, 0.1376], ["Sc", "6c", 0, 0, 0.3521], ["O", "18f", 0.0211, 0.3056, 0.253]], "relaxed_in": "r²SCAN", "starting_structure": "a calculated one from the Open Quantum Materials Database"}, "ground_state": {"method": "r²SCAN", "program": "dft", "energy_above_hull_meV_per_atom": 61, "magnetic_order": "none"}, "notes_on_the_results": {"notes": ["The bands have a gap of 5.00 eV, against a gap of 5.01 eV without spin–orbit coupling.", "Within 0.3 eV of their top, the valence bands have maxima at a point near k = (0.04, 0.38, 0.3) (6 valleys), at the zone-boundary point k = (0.5, 0, 0.5) (3 valleys, 0.09 eV lower), at a point near k = (0.02, 0.21, 0.49) (6 valleys, 0.12 eV lower), at Γ (one valley, 0.20 eV lower) and further off at other points. Here k is in the reciprocal axes of the conventional cell. Valleys with a barrier of under 15 meV between them count as one.", "The highest power factor is sought among the dopings of 10¹⁷ to 10²¹ per cm³ that give the coefficient the carriers' own sign, and leave the Fermi level within 0.5 eV of the gap. At 300, 600 and 900 K it is still rising at one of those limits.", "The remaining notes are on the crystal's structure and ground state.", "Another structure of this formula, one from the Materials Project in space group Pnma, lies 46 meV per atom below the crystal."]}, "run_times": {"this_property": ["r²SCAN+SOC single point with band energies, 2 runs (10 atoms, 4×4×4 k-mesh): 9 s (bands at 60 k-points) and 24 s (bands at 301 k-points) on 16 vCPUs (AMD EPYC).", "BoltzTraP2, band interpolation and Boltzmann transport (10 atoms, 12 bands, 321 irreducible k-points): 7 s on 4 vCPUs (AMD EPYC).", "BoltzTraP2, band interpolation and search for valleys (10 atoms, 12 bands, 321 irreducible k-points): 3 s on 4 vCPUs (AMD EPYC).", "Together these used 9.5 vCPU-minutes."]}}